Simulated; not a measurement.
{"formula": "Ba3ThSe7", "space_group": "Imm2", "property": "relaxed structure and ground state", "method": {"name": "PBEsol", "program": "VASP 6.6.1", "in_general": "The crystal is relaxed with density functional theory in VASP, a plane-wave PAW code, using PBEsol, a GGA functional, with spin. DFT starts from a learned potential's guess (PET-MAD or PET-OMat) where that lies near the starting structure, and from the starting structure too where the guess goes far. A few collinear magnetic orders are tried wherever a moment survives, and the relaxation keeps the starting symmetry unless such an order lowers it. All this is at 0 K, for perfectly ordered crystals, without zero-point energy, spin–orbit coupling, a Hubbard U or long-range dispersion forces. VASP gives the energies, forces and stresses, and our own optimiser moves the atoms and the cell, with the stress corrected for the finite cutoff."}, "notes": ["Thorium has no stable isotope, so this crystal is radioactive."], "structure": {"cell": {"a": 5.771, "b": 12.373, "c": 9.427}, "sites": [["Ba", "2a", 0, 0, 0], ["Ba", "4d", 0, 0.2611, 0.2897], ["Th", "2b", 0, 0.5, 0.9059], ["Se", "2a", 0, 0, 0.3501], ["Se", "4c", 0.2927, 0, 0.6972], ["Se", "4d", 0, 0.2656, 0.9458], ["Se", "4d", 0, 0.4036, 0.6109]], "relaxed_in": "PBEsol", "starting_structure": "a calculated one from the Materials Project", "before_relaxation": {"space_group": "Imm2", "cell": {"a": 5.867, "b": 12.618, "c": 9.625}, "sites": [["Ba", "2a", 0, 0, 0], ["Ba", "4d", 0, 0.2606, 0.2925], ["Th", "2b", 0, 0.5, 0.9085], ["Se", "2a", 0, 0, 0.35], ["Se", "4c", 0.2969, 0, 0.6985], ["Se", "4d", 0, 0.268, 0.9487], ["Se", "4d", 0, 0.4057, 0.614]]}}, "values": {"volume_Å3_per_atom": 30.6, "density_g_per_cm3": 5.9, "formation_energy_eV_per_atom": -1.659, "band_gap_eV": 0.76, "least_direct_gap_eV": 0.78, "magnetic_order": "none"}, "notes_on_the_results": {"notes": ["Relaxed Ba₃ThSe₇: space group Imm2, 11 atoms in the primitive cell, 30.60 Å³ per atom, 5.90 g/cm³", "Neighbours: Ba1 has 9 Se at 3.29 to 3.33 Å. Ba2 has 9 Se at 3.24 to 3.91 Å. Th has 8 Se at 2.92 to 3.03 Å. Se1 has 2 Th at 2.93 Å (159° apart) and 3 Ba (2 at 3.28 and 1 at 3.30 Å). Se2 has 1 Se at 2.39 Å, 1 Th at 3.00 Å and 3 Ba (2 at 3.31 and 1 at 3.32 Å). Se3 has 1 Th at 2.92 Å and 4 Ba (1 at 3.24, 2 at 3.26 and 1 at 3.33 Å). Se4 has 1 Se at 2.39 Å, 1 Th at 3.03 Å and 5 Ba (2 at 3.29, 1 at 3.50 and 2 at 3.91 Å).", "Formation energy: −1.659 eV per atom, from bcc Ba (space group Im-3m), fcc Th (space group Fm-3m) and trigonal Se (space group P3_121).", "Magnetism: no moments survive from a start with parallel spins.", "Band gap (PBEsol): 0.76 eV, indirect, from a point near k = (0.54, 0, 0) to the zone-boundary point k = (0.5, 0.5, 0). At their nearest, the two edges' k-points lie 0.26 Å⁻¹ apart. The least direct gap is 0.78 eV, at a point near k = (0.5, 0.06, 0). Here k is in the reciprocal axes of the conventional cell."]}, "run_times": {"this_calculation": ["VASP, PBEsol single point, 3 runs (11 atoms): from 44 s (24 k-points, spin-polarised, light settings) to 95 s (72 k-points) on 16 vCPUs, summing to 3.9 min.", "The learned potential PET-OMat, finite-difference Hessian to precondition DFT's relaxation, 2 runs (11 atoms): 11 to 12 s each on 4 vCPUs (Intel Xeon).", "VASP, PBEsol relaxation, 2 runs (11 atoms): 96 s (24 k-points, 4 steps) and 2.1 min (32 k-points, 3 steps) on 16 vCPUs.", "VASP, PBEsol single point with band energies (11 atoms, 72 k-points, bands at 132 k-points): 3.5 min on 16 vCPUs (AMD EPYC).", "Together these used 3.0 vCPU-hours."]}}